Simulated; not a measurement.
{"formula": "Ga2SbAs", "space_group": "P-4m2", "property": "surface energy and band edges", "of": {"face": "(1 1 2)", "termination": "Ga2SbAs, with Ga2SbAs at 2.08 Å beneath it as cut"}, "method": {"name": "r²SCAN+rVV10 on a slab, with HSE06 for the band edges that are marked so", "program": "dft", "known_error": "In our tests on ten faces, ionisation energies were on average 0.4 eV off in HSE06 and 0.8 in r²SCAN, and up to 1.1 and 1.7 too low (MgO), and seven faces' affinities 0.3 and 0.4 eV off on average, and up to 0.9 and 1.2; the surface energy is untested."}, "notes": ["The cut breaks 4.1 Ga–As (2.49 Å) and 4.1 Ga–Sb (2.61 Å) bonds per nm², for the two new faces together.", "The slab is bare and stoichiometric. A learned potential (PET-OMat) chose its cut and starting positions, from which r²SCAN+rVV10 relaxed it, with its middle held. A reconstruction may have been missed.", "The remaining notes are on the crystal's structure and ground state.", "The ground state's two gaps alone don't show whether spin–orbit coupling has inverted the bands.", "With spin–orbit coupling a gap in r²SCAN+rVV10 is usually too narrow, unless the bands are inverted, so it needn't be nearer the real one than the gap without."], "caution": "Some of these results are doubtful; see the notes after them.", "values": {"surface_energy_J_per_m2": 0.71, "ionisation_energy_eV": 4.75, "electron_affinity_eV": 4.45, "ionisation_energy_hse06_eV": 4.9, "electron_affinity_hse06_eV": 4.23, "gap_at_face_eV": 0.3, "tensile_surface_stress_averaged_over_directions_N_per_m": 0.6, "outer_atoms_move_out_from_slab_middle_A": {"Ga": -0.48, "Sb": 0.37, "As": 0.13}}, "structure": {"cell": {"a": 4.157, "c": 5.88}, "sites": [["Ga", "2g", 0, 0.5, 0.2672], ["Sb", "1a", 0, 0, 0], ["As", "1c", 0.5, 0.5, 0.5]], "relaxed_in": "r²SCAN+rVV10", "starting_structure": "an ordered model of a disordered alloy, made by putting other elements into a structure from the Materials Project or the Crystallography Open Database and relaxing it with the learned potential PET-OMat", "slab": {"atoms": 40, "thickness_A": 20.8, "surface_cell": {"a": 5.88, "b": 8.31, "gamma": 90.0}}}, "ground_state": {"method": "r²SCAN+rVV10", "program": "dft", "energy_above_hull_meV_per_atom": 35, "magnetic_order": "none"}, "notes_on_the_results": {"notes": ["The values leave out spin–orbit coupling, which takes the crystal's gap from 0.30 to 0.12 eV, and can move both band edges. If it inverts the bands, the real face may have states that cross the gap.", "The remaining notes are on the crystal's structure and ground state.", "In r²SCAN+rVV10, a gap as narrow as this crystal's is often half the real one, or less."]}, "run_times": {"this_property": ["The learned potential PET-OMat, first guess at the structure, which DFT may not use (4 atoms): 12 s on 4 vCPUs (AMD EPYC).", "The learned potential PET-OMat, screening and relaxations of candidate slabs, 3 runs (at most 128 atoms): from 38 s (1 face) to 2.8 min (12 faces) on 16 vCPUs, summing to 4.0 min.", "r²SCAN+rVV10 relaxation in a fixed cell, 6 runs (cell with vacuum): from 11 s (16 atoms, 24 k-points, 4 steps) to 37 s (40 atoms, 12 k-points, 4 steps) on 16 vCPUs (AMD EPYC), summing to 2.5 min.", "r²SCAN+rVV10 single point, 13 runs: from 8 s (8 atoms, 1,200 k-points) to 58 s (32 atoms, 100 k-points, cell with vacuum) on 16 vCPUs (AMD EPYC), summing to 5.1 min.", "r²SCAN+rVV10 single point, 7 runs: from 8 s (4 atoms, 315 k-points) to 25 s (28 atoms, 6 k-points, cell with vacuum) on 4 vCPUs (AMD EPYC), summing to 1.8 min.", "r²SCAN+rVV10 single point with band energies, 3 runs (cell with vacuum): from 36 s (32 atoms, 25 k-points, bands at 24 k-points) to 69 s (40 atoms, 20 k-points, bands at 22 k-points) on 16 vCPUs (AMD EPYC), summing to 2.6 min.", "r²SCAN+rVV10 single point with band energies (4 atoms, 245 k-points, bands at 1 k-point): 6 s on 4 vCPUs (AMD EPYC).", "HSE06 single point with band energies (4 atoms, 245 k-points, bands at 3 k-points): 19 s on 16 vCPUs (AMD EPYC).", "HSE06 single point, 3 runs (cell with vacuum): from 2.4 min (16 atoms, 12 k-points) to 13 min (28 atoms, 6 k-points) on 16 vCPUs (AMD EPYC), summing to 21 min.", "Together these used 9.7 vCPU-hours.", "These runs were for 4 cuts of its faces together."]}}